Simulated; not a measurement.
{"formula": "LaPd5P", "space_group": "P4/mmm", "property": "band gap", "method": {"name": "HSE06, without phonons or spin–orbit coupling", "program": "dft", "known_error": "In our tests HSE06 closed several narrow gaps, of up to 0.3 eV, and an optical one of 0.75 eV. A zero can also be false where the real crystal has a lower symmetry."}, "structure": {"cell": {"a": 4.09, "c": 7.176}, "sites": [["La", "1a", 0, 0, 0], ["Pd", "1c", 0.5, 0.5, 0], ["Pd", "4i", 0, 0.5, 0.3069], ["P", "1d", 0.5, 0.5, 0.5]], "relaxed_in": "r²SCAN", "starting_structure": "a calculated one from the Alexandria database"}, "values": {"band_gap_eV": 0.0}, "ground_state": {"method": "r²SCAN", "program": "dft", "energy_above_hull_meV_per_atom": 97, "band_gap_eV": 0.0, "magnetic_order": "none"}, "run_times": {"this_property": ["HSE06 single point with band energies (7 atoms, 128 k-points, bands at 5 k-points): 17 s on 16 vCPUs (AMD EPYC)."]}}